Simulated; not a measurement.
{"formula": "Ba2CdF6", "space_group": "Immm", "property": "effective masses", "method": {"name": "r²SCAN without spin–orbit coupling or phonons, as the bare bands' conductivity masses, averaged over each edge's carriers at 300 K", "program": "Our DFT code and BoltzTraP2 26.3.1", "known_error": "We have no test on bands as narrow as its holes', whose masses depend strongly on the functional, and whose real carriers often hop as small polarons, while in our tests the electrons' masses of 12 semiconductors were 8% off HSE06's."}, "notes": ["A carrier's mass is the harmonic mean over directions.", "The distance to the next band is the least at one k-point, among the states within 0.1 eV of the edge.", "Coordinates of k are in the reciprocal axes of the conventional cell.", "The remaining notes are on the crystal's structure and ground state.", "The gap of a halide in r²SCAN is typically 25 to 35% too narrow, by our tests."], "caution": "Some of these results are doubtful; see the notes after them.", "values": {"electron_mass_mₑ": 0.61, "electron_masses_by_direction_mₑ": {"along a": 0.56, "along b": 0.63, "along c": 0.66}, "electron_density_of_states_mass_mₑ": 0.6, "effective_density_of_conduction_states_at_300_K_per_cm3": 1.2e+19, "conduction_bottom_at": "Γ", "distance_to_the_next_conduction_band_eV": 2.31, "hole_mass_mₑ": 8.5, "hole_masses_by_direction_mₑ": {"along c": 6.8, "along a": 9.6, "along b": 9.7}, "hole_density_of_states_mass_mₑ": 13, "effective_density_of_valence_states_at_300_K_per_cm3": 1.2e+21, "valence_top_at": "near k = (0.25, 0, 1)", "distance_to_the_next_valence_band_eV": 0.02}, "structure": {"cell": {"a": 4.219, "b": 5.965, "c": 12.404}, "sites": [["Ba", "4i", 0, 0, 0.3374], ["Cd", "2a", 0, 0, 0], ["F", "4h", 0, 0.2797, 0.5], ["F", "8l", 0, 0.2332, 0.1519]], "relaxed_in": "r²SCAN", "starting_structure": "a calculated one from the Alexandria database"}, "ground_state": {"method": "r²SCAN", "program": "our DFT code", "energy_above_hull_meV_per_atom": 54, "magnetic_order": "none"}, "repeats": [{"of": "a calculation of effective masses", "report": ["Carrier masses, on the structure that our DFT code relaxed, by BoltzTraP2 on VASP's bands in r²SCAN without spin–orbit coupling, whose gap is 5.42 eV. They are averaged over the carriers in all of a band edge's valleys at 300 K, with one relaxation time. Below, k is in the reciprocal axes of the conventional cell.", "Electrons, whose edge lies at Γ: 0.56 mₑ along a, 0.63 along b and 0.66 along c, with a harmonic mean of 0.61. Their density-of-states mass, with all bands and valleys, is 0.60 mₑ. At the edge's own wavevector, the next band lies 2.51 eV higher. Among the states within 0.1 eV of the edge, that vertical distance falls to about 2.32 eV.", "Holes, whose edge lies at a point near k = (0.25, 0, 1): 6.82 mₑ along c, 9.59 along b and 9.66 along a, with a harmonic mean of 8.46. Their density-of-states mass, with all bands and valleys, is 13.1 mₑ. At the edge's own wavevector, the next band lies 0.35 eV lower. Among the states within 0.1 eV of the edge, that vertical distance falls to about 0.01 eV.", "Each run chooses its own uniform k-mesh, which here has 320 points, so part of any difference from another run may be the mesh's."], "run_times": {"this_calculation": ["BoltzTraP2, band interpolation and Boltzmann transport (9 atoms, 6 bands, 432 irreducible k-points): 6 s on 4 vCPUs (Intel Xeon)."]}}], "notes_on_the_results": {"notes": ["HSE06 puts the valence top at zone-boundary point k = (0.5, 0.5, 0), so the holes' masses may differ from these."]}, "run_times": {"this_property": ["Our DFT code, r²SCAN single point with band energies, 3 runs (9 atoms, 64 k-points): from 10 s (bands at 1 k-point) to 27 s (bands at 121 k-points) on 4 vCPUs (Intel Xeon), summing to 57 s.", "Our DFT code, r²SCAN single point with band energies, 3 runs (9 atoms, 64 k-points): from 8 s to 16 s (both of those: bands at 320 k-points) on 16 vCPUs (Intel Xeon), summing to 37 s.", "BoltzTraP2, band interpolation and Boltzmann transport (9 atoms, 6 bands, 437 irreducible k-points): 11 s on 4 vCPUs (AMD EPYC).", "Together these used 14 vCPU-minutes."]}}